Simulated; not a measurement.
{"series": "SiCl3OH* → SiCl3* + OH* on Mo₃Si(110)", "what_changes": "the layer that covers the face", "about": "These values are gathered from the members' own records, and the series may have further members that aren't given here. A pair of members is compared in the methods that have both. The methods disagree on it if two put it in opposite orders, each by more than any stated margin, and it's otherwise too close to tell if one is within that margin. Signs are counted likewise. A percentage is null where the mean size is within the margin. Agreement between methods doesn't show that they're right.", "quantities": [{"quantity": "the top above the free molecule, in eV", "methods_and_checks": ["Plane-wave PAW DFT. rev-vdW-DF2 made the structures and vibrations, from starts that learned potentials proposed, and r²SCAN+rVV10, optB88-vdW and RPBE are single points on those structures. optB88-vdW is close kin to rev-vdW-DF2, so their agreement shows little. RPBE has no dispersion, so it binds large fragments too weakly, to the slab and to each other. A star marks what is adsorbed. Energies are electronic, with no zero-point energy unless they say so. PET-MAD ran with D3 dispersion. A covered cell keeps its whole layer, and no barrier to getting through that is counted. Against 15 barriers of small molecules on Ru, Rh, Ir and NiAl, derived from measurements (three are those of functionals that match molecular beams, one of them RPBE), the mean absolute error was 0.41 eV (46% of the mean size) in rev-vdW-DF2, 0.50 (55%) in r²SCAN+rVV10, 0.35 (39%) in optB88-vdW and 0.16 (18%) in RPBE. On average rev-vdW-DF2 put the 7 from the gas 0.56 eV (77%) too low, the 5 splittings on the surface 0.29 eV (31%) too low and the 3 recombinations 0.28 eV (22%) too high. In rev-vdW-DF2, 29 differences between them of over 0.2 eV (0.87 on average) were 58% off, and 86% had the right sign. So rev-vdW-DF2 missed our pass mark (0.2 eV and 25%, with differences under 50% off and 85% right in sign). RPBE met it. Trends between faces are barely tested. No measured case had a halogen, a precursor or a large ligand, or was on Mo or a silicide. That check is of clean faces. Among spectators only two values were checked, water's binding among O on Ru and CO's barrier to burning among O on Rh (with 0.44 of a layer, against the measured 0.5), and the mean absolute error was 0.18 eV (20% of the mean size) in rev-vdW-DF2, 0.33 (37%) in r²SCAN+rVV10, 0.18 (21%) in optB88-vdW and 0.27 (30%) in RPBE. These are too few for a pass."], "members": [{"member": "none", "rev-vdW-DF2": -0.31, "r²SCAN+rVV10": -0.2, "optB88-vdW": -0.38, "RPBE": 0.86}, {"member": "O*, 16 in the cell, or 11.8 a nm²", "note": "On the lowest proposed path DFT couldn't converge this step's saddle, so the barrier is only an estimate, which may be too high or too low. Its own record lists doubts. ", "r²SCAN+rVV10": 0.91, "optB88-vdW": 0.83, "RPBE": 2.42}]}]}